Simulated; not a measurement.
{"formula": "CaYNb2O7", "space_group": "Imma", "property": "Bader charges", "method": {"name": "r²SCAN, with Bader's analysis of the density", "program": "our DFT code", "known_error": "In our tests on over 100 crystals, our DFT code's and VASP's mean charges of an element differed by 0.01 e in the median, and by about 0.3 e at most, in perchlorates, where our DFT code's match a calculation with all the electrons."}, "notes": ["Sites are numbered by element in the order of the structure's list, and are given only where an element's atoms differ by 0.05 e or more.", "A Bader charge is not an oxidation state: in a salt it's usually smaller, and in an alloy it also counts how the atoms share the space.", "Our own script averages the atoms' charges, and gives any maximum of the density on a bond between two like atoms of a non-metal or metalloid to those atoms.", "The remaining notes are on the crystal's structure and ground state.", "r²SCAN can choose the wrong magnetic order, or give one to a crystal that really has none."], "caution": "The crystal's structure or ground state is in some doubt; see the notes after the results.", "values": {"mean_charges_e": {"Ca": 1.62, "Y": 2.28, "Nb": 2.73, "O": -1.34}, "charges_of_unlike_sites_e": {"Nb1": 2.92, "Nb2": 2.53, "O1": -1.47, "O2": -1.28, "O3": -1.34, "O4": -1.31}, "mean_basin_volumes_Å3": {"Ca": 11.8, "Y": 12.5, "Nb": 9.7, "O": 13.6}}, "structure": {"cell": {"a": 7.167, "b": 7.434, "c": 10.439}, "sites": [["Ca", "4c", 0.25, 0.25, 0.25], ["Y", "4a", 0, 0, 0], ["Nb", "4b", 0, 0, 0.5], ["Nb", "4d", 0.25, 0.25, 0.75], ["O", "4e", 0, 0.25, 0.1183], ["O", "4e", 0, 0.25, 0.4348], ["O", "4e", 0, 0.25, 0.8451], ["O", "16j", 0.2045, 0.0434, 0.6237]], "relaxed_in": "r²SCAN", "starting_structure": "a calculated one from the Materials Project"}, "ground_state": {"method": "r²SCAN", "program": "our DFT code", "energy_above_hull_meV_per_atom": 70, "magnetic_order": "antiferromagnetic"}, "notes_on_the_results": {"notes": ["The remaining notes are on the crystal's structure and ground state.", "Without a U, the gap in r²SCAN of a compound with moments on an open d shell can be several times too narrow."]}, "run_times": {"this_property": ["Our DFT code, r²SCAN single point with Bader charges (22 atoms, 384 k-points, spin-polarised): 56 s on 16 vCPUs (AMD EPYC)."]}}